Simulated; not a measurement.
{"formula": "Cs3MgF5", "space_group": "I4/mcm", "property": "spin–orbit splittings at the band edges", "method": {"name": "r²SCAN with spin–orbit coupling", "program": "dft", "known_error": "In our tests on 11 semiconductors with no atom heavier than tellurium, r²SCAN's split-off energies were typically 5% under the measured ones (in Carrier and Wei, arXiv:cond-mat/0403409), while its gaps are usually too narrow, and its spin splittings have had only one test against measurement (Sakano et al., arXiv:1205.3005)."}, "notes": ["The bands, and so the gap, were made self-consistent with spin–orbit coupling, with no atom moved.", "The crystal has an inversion, which with time reversal keeps every level twofold, so no band's spins are split.", "The remaining notes are on the crystal's structure and ground state.", "The gap of a halide in r²SCAN is typically 25 to 35% too narrow, by our tests."], "structure": {"cell": {"a": 7.968, "c": 12.624}, "sites": [["Cs", "4a", 0, 0, 0.25], ["Cs", "8h", 0.1789, 0.6789, 0], ["Mg", "4b", 0, 0.5, 0.25], ["F", "4c", 0, 0, 0], ["F", "16l", 0.1318, 0.6318, 0.3385]], "relaxed_in": "r²SCAN", "starting_structure": "a calculated one from the Alexandria database"}, "values": {"r²SCAN_gap_without_the_coupling_eV": 5.9, "r²SCAN_gap_with_the_coupling_eV": 5.89, "valence_top_at": "Γ", "conduction_bottom_at": "Γ", "valence_spin_splitting_meV": 0, "valence_spin_splitting_coefficient_α_eV_Å": 0, "conduction_spin_splitting_meV": 0, "conduction_spin_splitting_coefficient_α_eV_Å": 0}, "ground_state": {"method": "r²SCAN", "program": "dft", "energy_above_hull_meV_per_atom": 48, "magnetic_order": "none"}, "notes_on_the_results": {"notes": ["Without the coupling, the valence edge at Γ has three levels within 193 meV. With it, the second pair of levels there lies 4.5 meV lower than the first, and the third 200 meV lower. The closest fit to one threefold level has a split-off energy of 7.2 meV. That doesn't count as a value, since unrelated levels can fit so small an energy by chance.", "Without the coupling, the conduction edge isn't a threefold level that lies clear of the other bands, so it gets no split-off energy."]}, "run_times": {"this_property": ["r²SCAN+SOC single point with band energies (18 atoms, 3×3×3 k-mesh, with a search for the band edges over many further k-points): 14 s on 16 vCPUs (Intel Xeon)."]}}